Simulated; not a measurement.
{"formula": "Bi(HSeO3)(SeO3)", "space_group": "Cmc2_1", "property": "band gap", "method": {"name": "HSE06, without phonons or spin–orbit coupling, but for the values that name the coupling", "program": "dft", "known_error": "In our tests on 56 compounds of Tl, Pb or Bi, HSE06 without spin–orbit coupling missed the measured gap by 0.5 eV on average, and was usually too wide."}, "notes": ["HSE06's band edges were sought on its k-mesh, at points where the ground state's bands lie at or near their edges, and where its own levels pointed to a narrower gap. So a place that symmetry doesn't fix is usually taken from those bands, and is only rough.", "The change that spin–orbit coupling makes to the gap is from HSE06 made self-consistent with it.", "In our tests on 16 gaps under 4 eV, HSE06 with the coupling was 0.2 eV narrower than measured on average, and it can be 1 eV narrower in an ionic crystal.", "Coordinates of k are in the reciprocal axes of the conventional cell."], "caution": "The crystal's structure or ground state is in some doubt; see the notes after the results.", "values": {"band_gap_eV": 5.08, "gap_type": "indirect", "valence_top_at": "near k = (0.62, 0, 0)", "conduction_bottom_at": "Γ", "least_direct_gap_eV": 5.22, "least_direct_gap_at": "Γ", "band_gap_with_spin_orbit_eV": 4.49, "least_direct_gap_with_spin_orbit_eV": 4.65}, "structure": {"cell": {"a": 5.704, "b": 6.706, "c": 17.17}, "sites": [["Bi", "4a", 0, -0.0634, 0], ["H", "4a", 0, 0.2844, 0.2859], ["Se", "4a", 0, 0.3576, 0.1072], ["Se", "4a", 0, 0.5528, 0.3684], ["O", "4a", 0, 0.2602, 0.0119], ["O", "4a", 0, 0.4268, 0.2756], ["O", "8b", 0.2289, 0.4317, 0.4084], ["O", "8b", 0.2296, 0.4848, 0.5952]], "relaxed_in": "r²SCAN+rVV10", "starting_structure": "a calculated one from the Materials Cloud three-dimensional crystals database, as copied in the data set Massive Atomic Diversity"}, "ground_state": {"method": "r²SCAN+rVV10", "program": "dft", "energy_above_hull_meV_per_atom": 49, "band_gap_eV": 4.09, "band_gap_with_spin_orbit_eV": 3.59, "magnetic_order": "none"}, "notes_on_the_results": {"notes": ["The remaining notes are on the crystal's structure and ground state.", "The crystal's relaxation moved far from the starting structure.", "Another structure of this formula, in space group Cc, lies 22 meV per atom below the crystal."]}, "run_times": {"this_property": ["HSE06 single point with band energies, 2 runs (20 atoms): 20 s (15 k-points, bands at 3 k-points) and 28 s (30 k-points, bands at 5 k-points) on 16 vCPUs (AMD EPYC).", "HSE06+SOC single point with band energies (20 atoms, 15 k-points, bands at 3 k-points): 92 s on 32 vCPUs (AMD EPYC).", "Together these used 62 vCPU-minutes."]}}